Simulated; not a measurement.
{"formula": "Ti4Cr2C3P3", "space_group": "C2/c", "property": "relaxed structure and formation energy", "method": {"name": "r²SCAN", "program": "dft", "known_error": "On magnetic metals in our tests, it missed measured formation enthalpies by 0.08 eV per atom and volumes by 2% on average. Its competing phases and elements may have used any of our builds. Put on one zero, their energies agreed within 0.13 meV per atom in nine of ten, but about one magnetic run in fifty ended in another state."}, "notes": ["A learned potential took the relaxation's first steps, and DFT finished it. No distortion of lower symmetry was looked for, except any that an order of spins or orbitals brings, so the crystal may be unstable against one.", "The hull is built from a list of measured and predicted phases of these elements, in the same method. Most of those were relaxed by a learned potential and then loosely by DFT, which in a few left the potential's cell as it was.", "In our tests the cohesive energies of 22 transition metals missed by 0.4 eV per atom on average, and a compound carries its elements' errors in proportion.", "The states at the Fermi level are averaged over about 0.1 eV.", "A label such as Ti1 counts that element's sites, in the structure's order.", "Our list of phases has no other structure of this formula, so none was compared.", "r²SCAN puts the magnetic metals Cr, Fe and Co too low in energy beside many of their compounds, so one that has been made can seem unstable, most of all where that element is among its competing phases. In our tests, the formation energies of CoSb, Co₂P, Zr₂Co, HfCo₂, FeGe, FeSi and Cr₃Si lay about 0.1 to 0.2 eV per atom above measured ones, but those of Pt's alloys with Cr or Fe (CrPt₃, FePt, FePt₃ and Fe₃Pt) lay about as far below.", "r²SCAN can give a metal moments that are too large, or that the real one lacks, and can choose the wrong order."], "structure": {"cell": {"a": 9.421, "b": 5.437, "c": 11.641, "beta": 105.6}, "sites": [["Ti", "8f", 0.1178, 0.0819, 0.1033], ["Ti", "8f", 0.2148, 0.0839, 0.3967], ["Cr", "8f", 0.0534, 0.4157, 0.9074], ["C", "4c", 0.25, 0.25, 0], ["C", "8f", 0.0835, 0.2491, 0.5], ["P", "4e", 0, 0.8962, 0.25], ["P", "8f", 0.1567, 0.4265, 0.2497]], "relaxed_in": "r²SCAN", "before_relaxation": {"source": "a calculated one from the Open Quantum Materials Database", "space_group": "C2/c", "cell": {"a": 9.298, "b": 5.383, "c": 11.672, "beta": 105.23}, "sites": [["Ti", "8f", 0.1182, 0.0797, 0.1044], ["Ti", "8f", 0.2132, 0.0859, 0.3955], ["Cr", "8f", 0.0601, 0.4128, 0.9139], ["C", "4c", 0.25, 0.25, 0], ["C", "8f", 0.0819, 0.2536, 0.5002], ["P", "4e", 0, 0.883, 0.25], ["P", "8f", 0.1513, 0.4331, 0.2513]]}}, "values": {"formation_energy_eV_per_atom": -0.835, "energy_above_hull_meV_per_atom": 65, "cohesive_energy_eV_per_atom": 5.73, "band_gap_eV": 0.0, "states_at_fermi_level_per_eV_per_atom": 0.42, "unenhanced_sommerfeld_coefficient_mJ_per_K2_per_mol_of_atoms": 0.98, "density_g_per_cm3": 4.91, "volume_Å3_per_atom": 11.96, "magnetic_order": "antiferromagnetic", "kind_of_order_is_decided_in_this_method": true, "net_moment_μB_per_formula_unit": 0.0, "dimensions_of_bonding": 3, "is_polar": false, "nearest_neighbours_Å": {"Cr–C": 2.08, "Ti–C": 2.14, "Cr–P": 2.45}, "neighbours": {"Ti1 and Ti2": "3 C at 2.14 to 2.16 Å, 3 P at 2.49 Å, 4 Cr at 2.85 to 3.16 Å and 6 Ti at 2.93 to 3.29 Å [TiC₃P₃ octahedron, angles 81 to 94°]", "Cr": "3 C (1 at 2.08 and 2 at 2.10 Å), 3 P (2 at 2.45 and 1 at 2.46 Å), 1 Cr at 2.77 Å and 8 Ti at 2.85 to 3.16 Å [CrC₃P₃ octahedron, angles 74 to 98°]", "C1": "2 Cr at 2.08 Å and 4 Ti at 2.15 Å", "C2": "2 Cr at 2.10 Å and 4 Ti (2 at 2.14, 1 at 2.15 and 1 at 2.16 Å)", "P1 and P2": "2 Cr at 2.45 to 2.46 Å and 4 Ti at 2.49 Å"}, "lowest_mixture_of_other_formulas": [{"formula": "TiC", "space_group": "Fm-3m", "share_of_atoms": 0.5, "formation_energy_eV_per_atom": -0.98, "structure_is_from": "the Materials Project"}, {"formula": "CrP", "space_group": "Pnma", "share_of_atoms": 0.333, "formation_energy_eV_per_atom": -0.571, "structure_is_from": "the Materials Project"}, {"formula": "TiP", "space_group": "P6_3/mmc", "share_of_atoms": 0.167, "formation_energy_eV_per_atom": -1.314, "structure_is_from": "the Materials Project"}], "energy_above_that_mixture_meV_per_atom": 65}, "notes_on_the_results": {"notes": ["Through its 3 C and 3 P, each Ti shares a face with 1 Ti, edges with 5 Ti and 4 Cr, and corners with 5 Ti (Ti–C/P–Ti 132 to 180°) and 4 Cr. Through its 3 C and 3 P, Cr shares a face with 1 Cr, edges with 8 Ti and 1 Cr, and corners with 8 Ti and 1 Cr (Cr–C–Cr 180°).", "The formation energy is relative to ω-Ti (lower in r²SCAN than its usual form), antiferromagnetic bcc Cr, graphite and black P (measured enthalpies usually start from red P or else from white P, which lies higher)."]}, "run_times": {"relaxation_and_ground_state": ["The learned potential PET-OMat, first guess at the structure, which DFT may not use (24 atoms): 32 s on 4 vCPUs (AMD EPYC).", "r²SCAN single point (24 atoms, 36 k-points, spin-polarised): 39 s on 4 vCPUs (Intel Xeon).", "r²SCAN single point, 22 runs: from 8 s (24 atoms, 120 k-points, light settings) to 2.9 min (24 atoms, 324 k-points, spin-polarised) on 16 vCPUs, summing to 17 min.", "r²SCAN relaxation, 4 runs (spin-polarised): from 40 s (24 atoms, 144 k-points, 6 steps) to 86 s (48 atoms, 72 k-points, 9 steps) on 16 vCPUs, summing to 4.1 min.", "r²SCAN single point with band energies (24 atoms, 324 k-points, bands at 219 k-points, spin-polarised): 6.5 min on 16 vCPUs (Intel Xeon).", "Together these used 7.5 vCPU-hours."]}}